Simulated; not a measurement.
{"formula": "Mg2HgTe3", "space_group": "Cc", "property": "point defect", "of": {"defect": "Al on Mg's site", "site": ["Mg", "4a", 0, 0.0827, 0]}, "method": {"name": "r²SCAN+rVV10 supercell at one k-point, searched from several starting structures in PBEsol, corrected for its size, and set against HSE06's band edges", "program": "VASP 6.6.1, with our DFT code for the band edges and the permittivity, and pydefect 0.10.1 for the correction", "known_error": "Twenty donors' levels were 0.15 eV from measured ones on average, but the seven deeper than 0.1 eV were 0.4 off and the worst 1.4; formation energies were 0.5 eV off for Schottky and Frenkel pairs, nearly all in halides, and a like calculation of neutral oxygen vacancies was 0.8 eV off."}, "notes": ["Charges from +1 to −1 were calculated, in a supercell of 48 atoms whose images lie 12.1 Å apart. There, at one mean-value k-point, away from Γ, VASP relaxed twelve defect structures with PBEsol, and then, with r²SCAN+rVV10, the best at each charge that the defect held. A relaxation stops, often at its first step in the second functional, once it is predicted to gain under 4 meV more in the first or 8 meV in the second, and that gain is counted. One that runs out of steps may have up to 50 meV left. The size correction (after Kumagai and Oba) uses a static permittivity of 10.3 to 11.1 by axis. Of two sites it is on the one that is lowest at a charge of +1, by 0.01 eV in PBEsol. Its other charges were started only there, and on another site its levels may differ.", "Only the nearest neighbours are listed, so longer bonds may be left out.", "The remaining notes are on the crystal's structure and ground state.", "The gap in r²SCAN+rVV10 is typically 20 to 30% too narrow, by our tests.", "With spin–orbit coupling a gap in r²SCAN+rVV10 is usually too narrow, so it needn't be nearer the real one than the gap without."], "values": {"host_band_gap_eV": 2.08, "stable_charges": [1, -1], "transition_levels": [{"charges": "+1/-1", "above_valence_band_eV": 1.88, "below_conduction_band_eV": 0.2}], "formation_energy_with_fermi_level_at_valence_band_top_eV": {"+1": -0.91, "-1": 2.85}, "formation_energy_with_fermi_level_in_mid_gap_eV": 0.13, "growth_for_these_energies": {"favours_the_defect": "most", "chemical_potentials_from_elements_at_0_K_eV": {"Al": -0.95, "Mg": -1.74}, "in_equilibrium_with": ["the phases into which the crystal would decompose, in its place", "elemental Hg", "solid HgTe from the Materials Project", "solid MgTe from the Materials Project", "solid HgAl₂Te₄ from the Materials Project"]}}, "structure": {"cell": {"a": 7.917, "b": 13.709, "c": 7.936, "beta": 109.59}, "sites": [["Mg", "4a", 0, 0.0827, 0], ["Mg", "4a", 0.0044, 0.2496, 0.5006], ["Hg", "4a", 0.0025, 0.4159, 0.9991], ["Te", "4a", 0.3739, 0.0854, 0.1207], ["Te", "4a", 0.3771, 0.253, 0.6286], ["Te", "4a", 0.3832, 0.4161, 0.128]], "relaxed_in": "r²SCAN+rVV10", "starting_structure": "a calculated one from the Alexandria database"}, "ground_state": {"method": "r²SCAN+rVV10", "program": "our DFT code", "energy_above_hull_meV_per_atom": 12, "magnetic_order": "none"}, "notes_on_the_results": {"notes": ["Aligned by the mean electrostatic potential, HSE06's valence-band top lies 0.25 eV below r²SCAN+rVV10's, and its conduction-band bottom 0.12 eV above r²SCAN+rVV10's, whose gap is 1.71 eV with the supercell's settings. These values leave out spin–orbit coupling, which narrows the ground state's gap by 0.24 eV. Unless it is said below, a deep level stays put while those edges move, so its depth changes by that edge's shift.", "The level (+1/−1) takes more than one electron at once (negative U), and there the charge 0 lies 0.17 eV higher by a hydrogen-like estimate.", "At a charge of +1, it has 4 Te at 2.65 Å, where Mg had 4 Te at 2.78 Å. At a charge of −1, it has 4 Te at 2.58 to 2.67 Å, where Mg had 4 Te at 2.78 Å, and one Hg atom has moved 2.2 Å off its site.", "These energies put the crystal 12 meV per atom above its competing phases of other formulas, which is within the functional's error, so it is taken as level with them, which narrows the chemical potentials' range or fixes them.", "At a charge of −1 the extra electrons spread widely from each of the search's usual starting structures that settled in PBEsol, whose conduction band lies too low. So four distorted starting structures were relaxed again at a k-point where that band lies 0.17 eV higher. The lowest structure that kept those electrons localised was relaxed in r²SCAN+rVV10 at the usual k-point, and kept them there too.", "With the Fermi level less than 0.91 eV above the valence-band top its energy is below zero, so it would form until it had pushed the Fermi level back."]}, "run_times": {"this_property": ["Our DFT code, r²SCAN single point, 2 runs (12 atoms): 13 s (3×3×3 k-mesh) and 30 s (96 k-points) on 4 vCPUs (AMD EPYC).", "Our DFT code, r²SCAN single point with band energies (12 atoms, 3×3×3 k-mesh, bands at 80 k-points): 18 s on 16 vCPUs (AMD EPYC).", "Our DFT code, r²SCAN single point with band energies, 4 runs (12 atoms): from 15 s (3×3×3 k-mesh, bands at 8 k-points) to 34 s (60 k-points, bands at 4 k-points) on 4 vCPUs (AMD EPYC), summing to 85 s.", "Our DFT code, HSE06 single point with band energies (12 atoms, 3×3×3 k-mesh, bands at 3 k-points): 2.5 min on 16 vCPUs (AMD EPYC).", "Our DFT code, r²SCAN DFPT Γ-point phonons, permittivity and Born charges with their ground state (12 atoms, 36 k-points, 6×6×6 k-mesh for the density and further k-points of its own for the field's response): 3.6 min on 16 vCPUs (AMD EPYC).", "pydefect, finite-size charge corrections, 16 runs: 2 to 3 s each on 4 vCPUs (AMD EPYC), summing to 46 s.", "Its runs, timed or not, include those on the perfect crystal, and any on an element, but not those behind its hull of competing phases."]}}